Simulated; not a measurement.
{"formula": "Y2O2(CO3)", "space_group": "Ama2", "property": "relaxed structure and formation energy", "method": {"name": "r²SCAN", "program": "dft", "known_error": "On oxides and halides in our tests, it missed measured formation enthalpies by 0.07 eV per atom and volumes by 1% on average. Its competing phases and elements may have used any of our builds. Put on one zero, their energies agreed within 0.13 meV per atom in nine of ten, but about one magnetic run in fifty ended in another state."}, "notes": ["A learned potential took the relaxation's first steps, and DFT finished it. No distortion of lower symmetry was looked for, except any that an order of spins or orbitals brings, so the crystal may be unstable against one.", "The hull is built from a list of measured and predicted phases of these elements, in the same method. Most of those were relaxed by a learned potential and then loosely by DFT, which in a few left the potential's cell as it was.", "In our tests the cohesive energies of 22 transition metals missed by 0.4 eV per atom on average, and a compound carries its elements' errors in proportion.", "A label such as O1 counts that element's sites, in the structure's order.", "The formation energy is relative to hcp Y (ferromagnetic in r²SCAN, unlike the real metal; the moments lower that metal by about 40 meV per Y atom), graphite and O₂ molecules.", "The gap in r²SCAN is typically 20 to 30% too narrow, by our tests."], "structure": {"cell": {"a": 15.093, "b": 6.591, "c": 3.899}, "sites": [["Y", "8c", 0.0933, 0.1672, 0], ["C", "4b", 0.25, 0.0359, 0.3851], ["O", "4b", 0.25, 0.1265, 0.0981], ["O", "8c", 0.0575, 0.3315, 0.5021], ["O", "8c", 0.1744, 0.4929, 0.0208]], "relaxed_in": "r²SCAN", "before_relaxation": {"source": "a calculated one from the Open Quantum Materials Database", "space_group": "Ama2", "cell": {"a": 15.158, "b": 6.601, "c": 3.878}, "sites": [["Y", "8c", 0.0932, 0.1685, 0], ["C", "4b", 0.25, 0.0412, 0.3811], ["O", "4b", 0.25, 0.135, 0.0922], ["O", "8c", 0.0576, 0.3331, 0.5018], ["O", "8c", 0.174, 0.497, 0.0165]]}}, "values": {"formation_energy_eV_per_atom": -3.056, "energy_above_hull_meV_per_atom": 34, "cohesive_energy_eV_per_atom": 6.81, "band_gap_eV": 4.95, "gap_is_direct": false, "least_direct_gap_eV": 5.0, "density_g_per_cm3": 4.62, "volume_Å3_per_atom": 12.12, "magnetic_order": "none", "dimensions_of_bonding": 3, "is_polar": true, "nearest_neighbours_Å": {"C–O": 1.27, "Y–O": 2.28}, "neighbours": {"Y": "8 O at 2.28 to 2.63 Å [YO₈ cube]", "C": "3 O (1 at 1.27 and 2 at 1.29 Å)", "O1": "1 C at 1.27 Å and 2 Y at 2.41 Å", "O2": "4 Y (2 at 2.28, 1 at 2.29 and 1 at 2.30 Å)", "O3": "1 C at 1.29 Å and 3 Y (1 at 2.47, 1 at 2.51 and 1 at 2.63 Å)"}, "shortest_distances_of_other_pairs_Å": {"Y–C": 2.93, "Y–Y": 3.58}, "lowest_mixture_of_other_formulas": [{"formula": "Y2(CO3)3", "space_group": "I2_13", "share_of_atoms": 0.583, "formation_energy_eV_per_atom": -2.433, "structure_is_by_analogy": true}, {"formula": "Y2O3", "space_group": "Ia-3", "share_of_atoms": 0.417, "formation_energy_eV_per_atom": -3.871, "structure_is_from": "the Materials Project"}], "energy_above_that_mixture_meV_per_atom": -24}, "notes_on_the_results": {"notes": ["Through its 8 O, Y shares edges with 9 Y and 1 C, and corners with 1 Y and 2 C. Through its 3 O, C shares edges with 2 Y, and corners with 4 Y.", "The crystal lies 34 meV per atom above another structure of this formula, one built by analogy with a form of La₂CO₅, in space group C2/c. That structure has a formation energy of −3.090 eV per atom and 12.1 Å³ per atom, and is listed with 48 atoms in its primitive cell. On its own mesh of k-points, that structure's gap is 5.1 eV in r²SCAN.", "The relaxed crystal is itself among the listed phases, one built by analogy with a form of Dy₂CO₅.", "No moments survive from a start with parallel spins.", "The band gap is indirect, from a point near k = (0, 0.26, 0.58) to a point near k = (0, 0, 0.65). At their nearest, the two edges' k-points lie 0.28 Å⁻¹ apart. The least direct gap lies at a point near k = (0, 0, 0.67). Here k is in the reciprocal axes of the conventional cell."]}, "run_times": {"relaxation_and_ground_state": ["The learned potential PET-MAD, first guess at the structure, which DFT may not use (16 atoms): 13 s on 4 vCPUs (Intel Xeon).", "r²SCAN single point, 2 runs (16 atoms): 16 s (48 k-points, spin-polarised) and 17 s (192 k-points) on 4 vCPUs (AMD EPYC).", "r²SCAN relaxation (16 atoms, 48 k-points, 5 steps): 15 s on 4 vCPUs (AMD EPYC).", "r²SCAN single point with band energies, 3 runs (16 atoms, 48 k-points): from 14 s (bands at 20 k-points) to 23 s (bands at 63 k-points) on 4 vCPUs (AMD EPYC), summing to 53 s.", "Together these used 7.6 vCPU-minutes."]}}